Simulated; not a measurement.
{"formula": "La3PtIn", "space_group": "P2_1/m", "property": "relaxed structure and formation energy", "method": {"name": "r²SCAN", "program": "dft", "known_error": "On alloys and other crystals with few anions or none in our tests, it missed measured formation enthalpies by 0.05 eV per atom and volumes by 1.5% on average. Its competing phases and elements may have used any of our builds. Put on one zero, their energies agreed within 0.13 meV per atom in nine of ten, but about one magnetic run in fifty ended in another state."}, "notes": ["The values with spin–orbit coupling rest on a further run, with no atom moved and the spins started along c. All the others leave it out.", "The hull is built from a list of measured and predicted phases of these elements, in the same method. Most of those were relaxed by a learned potential and then loosely by DFT, which in a few left the potential's cell as it was.", "In our tests the cohesive energies of 22 transition metals missed by 0.4 eV per atom on average, and a compound carries its elements' errors in proportion.", "The states at the Fermi level are averaged over about 0.1 eV.", "A label such as La1 counts that element's sites, in the structure's order.", "The formation energy is relative to double hcp La, fcc Pt and tetragonal In.", "Our list of phases has no other structure of this formula, so none was compared."], "caution": "Some of these results are doubtful; see the notes after them.", "structure": {"cell": {"a": 7.382, "b": 4.485, "c": 9.533, "beta": 102.37}, "sites": [["La", "2e", 0.032, 0.25, 0.173], ["La", "2e", 0.5501, 0.25, 0.163], ["La", "2e", 0.6536, 0.25, 0.5862], ["Pt", "2e", 0.7253, 0.25, 0.9097], ["In", "2e", 0.1233, 0.25, 0.5856]], "relaxed_in": "r²SCAN", "before_relaxation": {"source": "a calculated one from the Alexandria database", "space_group": "P2_1/m", "cell": {"a": 7.641, "b": 4.357, "c": 9.499, "beta": 101.4}, "sites": [["La", "2e", 0.0387, 0.25, 0.1733], ["La", "2e", 0.5537, 0.25, 0.169], ["La", "2e", 0.6735, 0.25, 0.5797], ["Pt", "2e", 0.7237, 0.25, 0.9124], ["In", "2e", 0.1263, 0.25, 0.5977]]}}, "values": {"formation_energy_eV_per_atom": -0.728, "energy_above_hull_meV_per_atom": 100, "cohesive_energy_eV_per_atom": 4.7, "band_gap_eV": 0.0, "states_at_fermi_level_per_eV_per_atom": 1.04, "unenhanced_sommerfeld_coefficient_mJ_per_K2_per_mol_of_atoms": 2.45, "density_g_per_cm3": 7.83, "volume_Å3_per_atom": 30.83, "magnetic_order": "ferromagnetic", "kind_of_order_is_decided_in_this_method": false, "net_moment_μB_per_formula_unit": 0.27, "formation_energy_with_spin_orbit_eV_per_atom": -0.723, "band_gap_with_spin_orbit_eV": 0.0, "dimensions_of_bonding": 3, "is_polar": false, "nearest_neighbours_Å": {"La–Pt": 2.97, "In–In": 3.12}, "neighbours": {"La1": "3 Pt (1 at 3.00 and 2 at 3.08 Å), 6 La at 3.54 to 3.93 Å and 3 In (2 at 3.57 and 1 at 3.85 Å)", "La2": "3 Pt (1 at 2.97 and 2 at 3.01 Å), 7 La at 3.54 to 3.94 Å and 2 In at 3.76 Å", "La3": "1 Pt at 3.02 Å, 7 La at 3.36 to 3.94 Å and 4 In (2 at 3.40, 1 at 3.47 and 1 at 3.91 Å)", "Pt": "7 La at 2.97 to 3.08 Å", "In": "2 In at 3.12 Å and 9 La at 3.40 to 3.91 Å"}, "lowest_mixture_of_other_formulas": [{"formula": "La12Pt7In", "space_group": "I4/mcm", "share_of_atoms": 0.571, "formation_energy_eV_per_atom": -1.021, "structure_is_by_analogy": true}, {"formula": "La5In3", "space_group": "I4/mcm", "share_of_atoms": 0.343, "formation_energy_eV_per_atom": -0.547, "structure_is_by_analogy": true}, {"formula": "LaIn", "space_group": "I4/mmm", "share_of_atoms": 0.086, "formation_energy_eV_per_atom": -0.66, "structure_is_from": "our own calculations"}], "energy_above_that_mixture_meV_per_atom": 100}, "notes_on_the_results": {"notes": ["DFT reaches this structure both by itself and after a learned potential has taken the relaxation's first steps. No distortion of lower symmetry was looked for, except any that an order of spins or orbitals brings, so the crystal may be unstable against one.", "The magnetic order is undecided, since the lowest states are too close to rank with confidence. DFT often gives a metal weak moments that the real one lacks, so this one's may not be real.", "Its states at the Fermi level have no value with spin–orbit coupling, since the ground state and the further runs with it and without it don't all have the same net moment, which may or may not be the coupling's doing."]}, "run_times": {"relaxation_and_ground_state": ["The learned potential PET-MAD, first guess at the structure, which DFT may not use (10 atoms): 22 s on 4 vCPUs (AMD EPYC).", "r²SCAN single point, 3 runs (10 atoms): from 23 s (100 k-points, light settings) to 49 s (36 k-points, spin-polarised) on 4 vCPUs (Intel Xeon), summing to 2.0 min.", "r²SCAN single point, 11 runs (10 atoms): from 14 s (100 k-points, spin-polarised, light settings) to 76 s (280 k-points, spin-polarised) on 16 vCPUs (Intel Xeon), summing to 5.3 min.", "r²SCAN relaxation, 5 runs (10 atoms, spin-polarised): from 39 s (120 k-points, 7 steps) to 2.8 min (120 k-points, 12 steps) on 16 vCPUs (Intel Xeon), summing to 8.7 min.", "r²SCAN single point with band energies (10 atoms, 280 k-points, bands at 216 k-points, spin-polarised): 2.0 min on 16 vCPUs (Intel Xeon).", "r²SCAN single point with density of states, 2 runs (10 atoms, 72 k-points, 576-point k-mesh for the density of states, spin-polarised): 57 to 62 s each on 16 vCPUs (Intel Xeon).", "r²SCAN+SOC single point with density of states (10 atoms, 72 k-points, 576-point k-mesh for the density of states): 4.6 min on 16 vCPUs (Intel Xeon).", "Together these used 6.2 vCPU-hours."]}}